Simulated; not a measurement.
{"formula": "CsPbAlSe3", "space_group": "Cmcm", "property": "Bader charges", "method": {"name": "r²SCAN+rVV10, with Bader's analysis of the density", "program": "our DFT code", "known_error": "In our tests on over 100 crystals, our DFT code's and VASP's mean charges of an element differed by 0.01 e in the median, and by about 0.3 e at most, in perchlorates, where our DFT code's match a calculation with all the electrons."}, "notes": ["Sites are numbered by element in the order of the structure's list, and are given only where an element's atoms differ by 0.05 e or more.", "A Bader charge is not an oxidation state: in a salt it's usually smaller, and in an alloy it also counts how the atoms share the space.", "Our own script averages the atoms' charges, and gives any maximum of the density on a bond between two like atoms of a non-metal or metalloid to those atoms.", "The values leave out spin–orbit coupling.", "The remaining notes are on the crystal's structure and ground state.", "Without spin–orbit coupling, the gap in r²SCAN+rVV10 of a compound of Pb, Bi or Po can be far wider than the real one, as it is in PbTe and Bi₂Te₃.", "With spin–orbit coupling a gap in r²SCAN+rVV10 is usually too narrow, so it needn't be nearer the real one than the gap without."], "values": {"mean_charges_e": {"Cs": 0.81, "Pb": 0.96, "Al": 2.17, "Se": -1.31}, "charges_of_unlike_sites_e": {"Se1": -1.36, "Se2": -1.29}, "mean_basin_volumes_Å3": {"Cs": 39.5, "Pb": 25.4, "Al": 6.8, "Se": 41.1}}, "structure": {"cell": {"a": 4.147, "b": 15.993, "c": 11.827}, "sites": [["Cs", "4c", 0, 0.2695, 0.25], ["Pb", "4a", 0, 0, 0], ["Al", "4c", 0, 0.5514, 0.25], ["Se", "4c", 0, 0.9579, 0.25], ["Se", "8f", 0, 0.3727, 0.5803]], "relaxed_in": "r²SCAN+rVV10", "starting_structure": "a calculated one from the Open Quantum Materials Database"}, "ground_state": {"method": "r²SCAN+rVV10", "program": "our DFT code", "energy_above_hull_meV_per_atom": 81, "magnetic_order": "none"}, "run_times": {"this_property": ["Our DFT code, r²SCAN+rVV10 single point with Bader charges (12 atoms, 120 k-points): 48 s on 4 vCPUs (Intel Xeon)."]}}